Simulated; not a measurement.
{"formula": "Hf3AlC2", "space_group": "P6_3/mmc", "property": "relaxed structure and formation energy", "method": {"name": "r²SCAN", "program": "dft", "known_error": "On alloys and other crystals with few anions or none in our tests, it missed measured formation enthalpies by 0.05 eV per atom and volumes by 1.5% on average. Its competing phases and elements may have used one too. Put on one zero, their energies agreed within 0.13 meV per atom in nine of ten, but about one magnetic run in fifty ended in another state."}, "notes": ["A learned potential took the relaxation's first steps, and DFT finished it. No distortion of lower symmetry was looked for, except any that an order of spins or orbitals brings, so the crystal may be unstable against one.", "The values with spin–orbit coupling rest on a further run, with no atom moved. All the others leave it out.", "The hull is built from a list of measured and predicted phases of these elements, in the same method. Most of those were relaxed by a learned potential and then loosely by DFT, which in a few left the potential's cell as it was.", "In our tests the cohesive energies of 22 transition metals missed by 0.4 eV per atom on average, and a compound carries its elements' errors in proportion.", "The states at the Fermi level are averaged over about 0.1 eV.", "A label such as Hf1 counts that element's sites, in the structure's order.", "The formation energy is relative to hcp Hf, fcc Al and graphite.", "Our list of phases has no other structure of this formula, so none was compared."], "structure": {"cell": {"a": 3.282, "c": 19.614}, "sites": [["Hf", "2a", 0, 0, 0], ["Hf", "4f", "1/3", "2/3", 0.1307], ["Al", "2b", 0, 0, 0.25], ["C", "4f", "1/3", "2/3", 0.5706]], "relaxed_in": "r²SCAN", "before_relaxation": {"source": "a calculated one, made by putting other elements into a structure from the Materials Project or the Crystallography Open Database and relaxing it with the learned potential PET-OMat", "space_group": "P6_3/mmc", "cell": {"a": 3.285, "c": 19.776}, "sites": [["Hf", "2a", 0, 0, 0], ["Hf", "4f", "1/3", "2/3", 0.1297], ["Al", "2b", 0, 0, 0.25], ["C", "4f", "1/3", "2/3", 0.57]]}}, "values": {"formation_energy_eV_per_atom": -0.898, "energy_above_hull_meV_per_atom": 0, "cohesive_energy_eV_per_atom": 7.22, "band_gap_eV": 0.0, "states_at_fermi_level_per_eV_per_atom": 0.22, "unenhanced_sommerfeld_coefficient_mJ_per_K2_per_mol_of_atoms": 0.52, "density_g_per_cm3": 10.65, "volume_Å3_per_atom": 15.24, "magnetic_order": "none", "formation_energy_with_spin_orbit_eV_per_atom": -0.9, "band_gap_with_spin_orbit_eV": 0.0, "states_at_fermi_level_with_spin_orbit_per_eV_per_atom": 0.22, "dimensions_of_bonding": 3, "is_polar": false, "nearest_neighbours_Å": {"Hf–C": 2.23, "Hf–Al": 3.01}, "neighbours": {"Hf1": "6 C at 2.35 Å and 12 Hf (6 at 3.19 and 6 at 3.28 Å) [HfC₆ octahedron]", "Hf2": "3 C at 2.23 Å, 3 Al at 3.01 Å and 9 Hf (3 at 3.19 and 6 at 3.28 Å)", "Al": "6 Hf at 3.01 Å and 6 Al at 3.28 Å [anticuboctahedron]", "C": "6 Hf (3 at 2.23 and 3 at 2.35 Å) [CHf₆ octahedron, angles 88 to 95°]"}, "lowest_mixture_of_other_formulas": [{"formula": "Hf6C5", "space_group": "C2/m", "share_of_atoms": 0.733, "formation_energy_eV_per_atom": -1.04, "structure_is_from": "Alexandria"}, {"formula": "HfAl2", "space_group": "P6_3/mmc", "share_of_atoms": 0.18, "formation_energy_eV_per_atom": -0.512, "structure_is_from": "the Materials Project"}, {"formula": "Hf6Al7", "space_group": "R-3m", "share_of_atoms": 0.087, "formation_energy_eV_per_atom": -0.489, "structure_is_from": "Alexandria"}], "energy_above_that_mixture_meV_per_atom": -1}, "measured": ["Measured: density 10.65 g/cm³ (theoretical density from lattice parameters)."], "notes_on_the_results": {"notes": ["The relaxed crystal is itself among the listed phases, one built by analogy with a form of Ti₃AlC₂.", "No lower state came from starting with parallel spins."]}, "run_times": {"relaxation_and_ground_state": ["The learned potential PET-MAD, first guess at the structure, which DFT may not use (12 atoms): 10 s on 4 vCPUs (AMD EPYC).", "r²SCAN single point, 5 runs (12 atoms): from 6 s (242 k-points, light settings) to 71 s (675 k-points) on 4 vCPUs, summing to 2.2 min.", "r²SCAN relaxation (12 atoms, 288 k-points, 5 steps): 27 s on 4 vCPUs (Intel Xeon 6975P-C).", "r²SCAN single point with band energies (12 atoms, 288 k-points, bands at 138 k-points): 10 s on 16 vCPUs (AMD EPYC).", "r²SCAN single point with density of states (12 atoms, 162 k-points, 1,296-point k-mesh for the density of states): 12 s on 4 vCPUs (AMD EPYC).", "r²SCAN+SOC single point with density of states (12 atoms, 162 k-points, 1,296-point k-mesh for the density of states): 3 s on one H100 GPU.", "Together these used 15 vCPU-minutes and 3 s of an H100."]}}